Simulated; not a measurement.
{"formula": "C6H5Cl2NaO4S", "space_group": "P2_1/c", "property": "electric field gradients and quadrupole couplings", "method": {"name": "r²SCAN+rVV10", "program": "dft", "known_error": "In our tests on 74 crystals, 83 quadrupole couplings of various elements lay typically 10% from the measured ones, and within 25% four times in five, though small ones can be far off."}, "notes": ["The gradients are for atoms at rest. Vzz is the tensor's principal value of largest size. A coupling is the size of eQVzz/h, for the isotope's tabulated quadrupole moment Q (Stone, IAEA, INDC(NDS)-0833, 2021). A site's number counts its element's sites in the structure's order.", "Our tests had no ²H. Where water or a CH₃, NH₃ or NH₄ group turns, a measured coupling is an average, and can be far smaller.", "The remaining notes are on the crystal's structure and ground state.", "The gap in r²SCAN+rVV10 is typically 20 to 30% too narrow, by our tests."], "caution": "Some of these results are doubtful; see the notes after them.", "values": {"sites": {"Na": {"Vzz_1e21_V_per_m2": 0.82, "asymmetry": 0.68, "isotope": "23Na", "quadrupole_coupling_size_MHz": 2.05, "highest_NQR_line_MHz": 1.1}, "H1": {"Vzz_1e21_V_per_m2": 3.65, "asymmetry": 0.11, "isotope": "2H", "quadrupole_coupling_size_MHz": 0.252, "highest_NQR_line_MHz": 0.196}, "H2": {"Vzz_1e21_V_per_m2": 3.7, "asymmetry": 0.11, "isotope": "2H", "quadrupole_coupling_size_MHz": 0.255, "highest_NQR_line_MHz": 0.199}, "H3": {"Vzz_1e21_V_per_m2": 2.83, "asymmetry": 0.06, "isotope": "2H", "quadrupole_coupling_size_MHz": 0.196, "highest_NQR_line_MHz": 0.15}, "H4": {"Vzz_1e21_V_per_m2": 2.89, "asymmetry": 0.07, "isotope": "2H", "quadrupole_coupling_size_MHz": 0.199, "highest_NQR_line_MHz": 0.153}, "H5": {"Vzz_1e21_V_per_m2": 2.89, "asymmetry": 0.07, "isotope": "2H", "quadrupole_coupling_size_MHz": 0.2, "highest_NQR_line_MHz": 0.153}, "C1": {"Vzz_1e21_V_per_m2": -1.55, "asymmetry": 0.76}, "C2": {"Vzz_1e21_V_per_m2": 2.66, "asymmetry": 0.32}, "C3": {"Vzz_1e21_V_per_m2": -3.08, "asymmetry": 0.65}, "C4": {"Vzz_1e21_V_per_m2": -3.36, "asymmetry": 0.77}, "C5": {"Vzz_1e21_V_per_m2": 2.53, "asymmetry": 0.2}, "C6": {"Vzz_1e21_V_per_m2": 2.59, "asymmetry": 0.16}, "O1": {"Vzz_1e21_V_per_m2": -13.5, "asymmetry": 0.85, "isotope": "17O", "quadrupole_coupling_size_MHz": 8.38, "highest_NQR_line_MHz": 2.27}, "O2": {"Vzz_1e21_V_per_m2": 12.4, "asymmetry": 0.14, "isotope": "17O", "quadrupole_coupling_size_MHz": 7.67, "highest_NQR_line_MHz": 2.29}, "O3": {"Vzz_1e21_V_per_m2": 12.0, "asymmetry": 0.16, "isotope": "17O", "quadrupole_coupling_size_MHz": 7.4, "highest_NQR_line_MHz": 2.21}, "O4": {"Vzz_1e21_V_per_m2": 12.4, "asymmetry": 0.17, "isotope": "17O", "quadrupole_coupling_size_MHz": 7.69, "highest_NQR_line_MHz": 2.29}, "S": {"Vzz_1e21_V_per_m2": -0.78, "asymmetry": 0.31, "isotope": "33S", "quadrupole_coupling_size_MHz": 1.31, "highest_NQR_line_MHz": 0.668}, "Cl1": {"Vzz_1e21_V_per_m2": 36.3, "asymmetry": 0.16, "Vzz_axis": "towards a neighbouring C", "isotope": "35Cl", "quadrupole_coupling_size_MHz": 71.6, "highest_NQR_line_MHz": 36.0}, "Cl2": {"Vzz_1e21_V_per_m2": 35.1, "asymmetry": 0.13, "Vzz_axis": "towards a neighbouring C", "isotope": "35Cl", "quadrupole_coupling_size_MHz": 69.3, "highest_NQR_line_MHz": 34.8}}}, "structure": {"cell": {"a": 16.934, "b": 5.42, "c": 10.642, "beta": 105.64}, "sites": [["Na", "4e", 0.0805, 0.1006, 0.2156], ["H", "4e", 0.0661, 0.1537, 0.9218], ["H", "4e", 0.0855, 0.5738, 0.3496], ["H", "4e", 0.2603, 0.6681, 0.7503], ["H", "4e", 0.408, 0.1355, 0.1158], ["H", "4e", 0.4781, 0.1091, 0.8074], ["C", "4e", 0.2534, 0.5332, 0.1156], ["C", "4e", 0.2933, 0.6824, 0.2198], ["C", "4e", 0.296, 0.162, 0.5784], ["C", "4e", 0.3739, 0.6306, 0.2869], ["C", "4e", 0.3766, 0.2117, 0.6466], ["C", "4e", 0.4159, 0.0665, 0.7522], ["O", "4e", 0.05, 0.0706, 0.8373], ["O", "4e", 0.1058, 0.1395, 0.5616], ["O", "4e", 0.1258, 0.6996, 0.6058], ["O", "4e", 0.1395, 0.63, 0.9012], ["S", "4e", 0.1472, 0.5872, 0.04], ["Cl", "4e", 0.2518, 0.1516, 0.9469], ["Cl", "4e", 0.4213, 0.6908, 0.9216]], "relaxed_in": "r²SCAN+rVV10", "starting_structure": "a measured one from the Crystallography Open Database"}, "ground_state": {"method": "r²SCAN+rVV10", "program": "dft", "energy_above_hull_meV_per_atom": 225, "magnetic_order": "none"}, "notes_on_the_results": {"notes": ["By Löwdin's projections, Cl1's p orbital along the axis of Vzz holds 1.26 electrons, and the two across it 1.93 each on average; Cl2's p orbital along the axis of Vzz holds 1.27 electrons, and the two across it 1.94 each on average. These counts move charge from anions to cations, so they compare only between sites with like neighbours, and to about 0.03 electron. In our tests such counts followed large changes of a gradient, but not always those of about 10%.", "Where the asymmetry is near 1, Vzz's sign and axis say little."]}, "run_times": {"this_property": ["r²SCAN+rVV10 single point with electric field gradients (76 atoms, 48 k-points): 37 s on 16 vCPUs (AMD EPYC).", "r²SCAN+rVV10 single point (76 atoms, 48 k-points): 54 s on 16 vCPUs (AMD EPYC).", "Together these used 24 vCPU-minutes."]}}